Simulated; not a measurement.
{"formula": "CuInGa4Te8", "space_group": "P-42m", "property": "Bader charges", "method": {"name": "r²SCAN+rVV10, with Bader's analysis of the density", "program": "our DFT code", "known_error": "In our tests on over 100 crystals, our DFT code's and VASP's mean charges of an element differed by 0.01 e in the median, and by about 0.3 e at most, in perchlorates, where our DFT code's match a calculation with all the electrons."}, "notes": ["Sites are numbered by element in the order of the structure's list, and are given only where an element's atoms differ by 0.05 e or more.", "A Bader charge is not an oxidation state: in a salt it's usually smaller, and in an alloy it also counts how the atoms share the space.", "Our own script averages the atoms' charges, and gives any maximum of the density on a bond between two like atoms of a non-metal or metalloid to those atoms.", "The values leave out spin–orbit coupling.", "The remaining notes are on the crystal's structure and ground state.", "r²SCAN+rVV10 puts Cu's and Ag's filled d levels too high, so such a compound's gap is typically 0.6 to 1.1 eV too narrow, and can close.", "With spin–orbit coupling a gap in r²SCAN+rVV10 is usually too narrow, so it needn't be nearer the real one than the gap without."], "structure": {"cell": {"a": 5.932, "c": 12.141}, "sites": [["Cu", "1a", 0, 0, 0], ["In", "1b", 0.5, 0.5, 0.5], ["Ga", "4m", 0, 0.5, 0.2377], ["Te", "4n", 0.2207, 0.2207, 0.3743], ["Te", "4n", 0.2622, 0.2622, 0.8902]], "relaxed_in": "r²SCAN+rVV10", "starting_structure": "a calculated one, made by putting other elements into a structure from the Materials Project or the Crystallography Open Database and relaxing it with the learned potential PET-OMat"}, "values": {"mean_charges_e": {"Cu": 0.2, "In": 0.78, "Ga": 0.67, "Te": -0.46}, "charges_of_unlike_sites_e": {"Te1": -0.5, "Te2": -0.42}, "mean_basin_volumes_Å3": {"Cu": 17.0, "In": 24.3, "Ga": 18.4, "Te": 39.1}}, "ground_state": {"method": "r²SCAN+rVV10", "program": "our DFT code", "energy_above_hull_meV_per_atom": 11, "magnetic_order": "none"}, "run_times": {"this_property": ["Our DFT code, r²SCAN+rVV10 single point with Bader charges (14 atoms, 100 k-points): 50 s on 4 vCPUs (AMD EPYC)."]}}